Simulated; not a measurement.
{"formula": "Fe4OF7", "space_group": "P2_1", "property": "magnetic ground state among collinear orders", "method": {"name": "r²SCAN+U (U = 2.5 eV on Fe)", "program": "dft", "known_error": "On oxides and halides with a U in our tests, it told rightly whether a magnet has a net moment or is an antiferromagnet in 158 of 184, missed measured ordered moments by 0.3 μB on average, and gave an order to 10 of 11 that really have none. Its competing phases and elements may have used any of our builds. Put on one zero, their energies agreed within 0.13 meV per atom in nine of ten, but about one magnetic run in fifty ended in another state."}, "notes": ["The moments are spins alone, and a site's is that within a sphere whose radius is about 0.4 of its atom's shortest bond.", "A label such as Fe1 counts that element's sites, in the structure's order.", "In our tests on five chlorides and bromides, the gap in r²SCAN with a U was up to 1.5 eV too narrow. We have tested no fluoride, whose gap may be several eV too narrow."], "caution": "Some of these results are doubtful; see the notes after them.", "structure": {"cell": {"a": 6.472, "b": 4.698, "c": 9.425, "beta": 90.05}, "sites": [["Fe", "2a", 0.1042, 0, 0.1363], ["Fe", "2a", 0.1247, 0.9622, 0.6343], ["Fe", "2a", 0.3707, 0.5036, 0.871], ["Fe", "2a", 0.3721, 0.4808, 0.3786], ["O", "2a", 0.1123, 0.6763, 0.781], ["F", "2a", 0.1107, 0.2644, 0.9704], ["F", "2a", 0.1282, 0.2691, 0.4821], ["F", "2a", 0.1318, 0.6882, 0.2728], ["F", "2a", 0.3555, 0.1894, 0.2187], ["F", "2a", 0.3597, 0.7993, 0.0303], ["F", "2a", 0.3789, 0.7746, 0.5284], ["F", "2a", 0.385, 0.1818, 0.7311]], "relaxed_in": "r²SCAN+U (U = 2.5 eV on Fe)", "starting_structure": "a calculated one from the Alexandria database"}, "values": {"magnetic_order": "antiferromagnetic", "kind_of_order_is_decided_in_this_method": true, "net_moment_μB_per_formula_unit": 0.0, "site_moments_μB": {"Fe1": [3.81, -3.81], "Fe2": [3.34, -3.34], "Fe3": [3.44, -3.44], "Fe4": [3.42, -3.42], "O": [0.19, -0.19], "F5": [0.04, -0.04], "F7": [0.08, -0.08]}, "list_of_orders": [{"order": "the ground state's order (spins opposed in all of the Fe1–Fe3 pairs at 3.06 Å, none of the Fe2–Fe4 pairs at 3.22 Å, all of the Fe1–Fe2 pairs at 3.46 Å, all of the Fe4–Fe4 pairs at 3.69 Å and all of the Fe1–Fe1 pairs at 3.74 Å)", "energy_meV_per_magnetic_atom": -66}, {"order": "spins opposed in all of the Fe1–Fe3 pairs at 3.06 Å, none of the Fe2–Fe4 pairs at 3.22 Å, all of the Fe1–Fe2 pairs at 3.46 Å, all of the Fe4–Fe4 pairs at 3.69 Å and none of the Fe1–Fe1 pairs at 3.74 Å", "energy_meV_per_magnetic_atom": -65}, {"order": "spins opposed in half of the Fe1–Fe3 pairs at 3.06 Å, none of the Fe2–Fe4 pairs at 3.22 Å, all of the Fe1–Fe2 pairs at 3.46 Å, all of the Fe4–Fe4 pairs at 3.69 Å and all of the Fe1–Fe1 pairs at 3.74 Å", "energy_meV_per_magnetic_atom": -64}, {"order": "parallel spins", "energy_meV_per_magnetic_atom": 0}]}, "ground_state": {"method": "r²SCAN+U", "program": "dft", "energy_above_hull_meV_per_atom": 38}, "notes_on_the_results": {"notes": ["By their coarse meshes of k-points, the list's energies can be several meV off.", "Another structure of this formula, one from the Materials Project in space group Cm, lies 7 meV per atom below the crystal.", "Spins are opposed in all of the Fe1–Fe3 pairs at 3.07 Å and in none of the Fe2–Fe4 pairs at 3.22 Å.", "This is the lowest state found from 64 collinear starts. The list's distances and energies, per Fe, are from rougher runs with fewer k-points, on the structure relaxed from parallel spins. With the two compared states relaxed and with the full k-points, this state lies 70 meV per Fe below parallel spins. The list leaves out further states, from −64 up.", "The electrons with a U may settle in several states, and this is the lowest that a search found in this cell."]}}